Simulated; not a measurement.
{"formula": "KCl", "space_group": "Fm-3m", "property": "the optical frequencies, with the atoms that move in each", "method": {"name": "lattice dynamics at Γ, starting from the crystal as relaxed in rVV10", "program": "VASP 6.6.1", "run_in": "rVV10", "as_run": ["VASP calculated the vibrations at Γ from displacements in rVV10, for the relaxed crystal."], "in_general": "The harmonic frequencies at the zone centre of the primitive cell are calculated in the ground state's own method and magnetic order, for a metal or an insulator. They leave out the longitudinal shift, anharmonicity and the rest of the zone, so they can't show that a crystal is stable. Against 15 or more crystals' measurements, r²SCAN's and HSE06's highest frequency was typically 2 or 3% off, more if soft. Our DFT code gives the force constants, or VASP the forces on displaced atoms, from which our own scripts take them. The scripts impose the crystal's symmetry and the acoustic sum rule, and find the modes."}, "notes": ["VASP calculated the vibrations at Γ from displacements in rVV10, for the relaxed crystal."], "structure": {"cell": {"a": 6.237}, "sites": [["K", "4a", 0, 0, 0], ["Cl", "4b", 0.5, 0.5, 0.5]], "relaxed_in": "rVV10", "starting_structure": "a measured one from the Crystallography Open Database"}, "values": {"lowest_optical_vibration_at_Γ_in_cm⁻¹": 154, "highest_vibration_at_Γ_without_the_longitudinal_shift_in_cm⁻¹": 154}, "notes_on_the_results": {"notes": ["Optical vibrations at Γ in cm⁻¹: 154 (×3). Its kinetic energy is 52% Cl and 48% K. In a polar crystal these are the transverse frequencies.", "Each element's frequency in cm⁻¹, if one of its atoms moved in every primitive cell, all in step, with the other atoms held, as a root mean square over sites and directions: K 106 and Cl 112. The root mean square of all the frequencies at Γ, with the three acoustic ones as zero, is 109 cm⁻¹."]}, "run_times": {"this_calculation": ["VASP, rVV10 forces in one displaced cell for Γ phonons, 2 runs (2 atoms, 5×5×5 k-mesh): 19 s each on 16 vCPUs (AMD EPYC)."]}}